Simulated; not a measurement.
{"formula": "MgPd5Au6", "space_group": "Immm", "property": "optical response and colour of a metal", "method": {"name": "r²SCAN", "program": "dft", "known_error": "In our tests on 21 metals, its reflectance near 633 nm missed the measured one by 4 percentage points in the median, but by 19 to 28 in copper, TiN and AuAl₂, and in an earlier test by 38 in VN."}, "notes": ["The spectrum is that of independent particles, without local fields or spin–orbit coupling. The free electrons' damping isn't calculated, but taken as 0.1 eV. The transitions between bands are smeared by 0.1 eV, and their lifetimes, which would smooth peaks and dips, are left out.", "A reflectance is a flat surface's at normal incidence, and the colour is that of its mirror reflection in daylight. They and ε are means over polarisations. The film is free-standing and has that mean ε, and the sunlight is AM1.5G. The sphere is far smaller than the wavelength, and a value for a range is a mean over photon energy.", "r²SCAN puts the filled d bands of Au too high, so any transitions from them begin too low, in a true metal by some tenths of an eV.", "The lowest plasmon is taken as the first energy at which ε₁ rises through zero with an ε₂ under 2, or under 5 if that zero is sharp."], "values": {"unscreened_plasma_energy_of_free_electrons_eV": 5.53, "least_unscreened_plasma_energy_over_polarisations_eV": 5.09, "polarisation_of_plasmon_and_onset": "along a", "lowest_plasmon_eV": null, "interband_onset_eV": null, "reflectance_percent": {"450 nm": 51, "550 nm": 56, "633 nm": 60, "650 nm": 61}, "permittivity_at_633_nm": {"ε1": -6.9, "ε2": 17}, "interband_ε2": {"0.5 eV": 53, "0.75 eV": 25, "1 eV": 22, "1.25 eV": 23, "1.5 eV": 20, "2 eV": 16, "3 eV": 11, "5 eV": 5.0}, "plasmonic_quality_−ε1/ε2_at_633_nm": 0.42, "colour_CIELAB": {"L*": 80, "a*": 1, "b*": 5, "C*": 5}, "sunlight_absorbed_by_an_opaque_piece_percent": 35, "daylight_through_a_10_nm_film_percent": 29, "width_of_hyperbolic_range_eV": 0.0, "absorption_of_a_small_sphere_in_water_um2_per_um3": {"400 to 700 nm": 20, "700 to 1350 nm": 5.6}, "mean_interband_ε2_from_800_to_2500_nm": 25}, "structure": {"cell": {"a": 4.08, "b": 7.859, "c": 12.174}, "sites": [["Mg", "2a", 0, 0, 0], ["Pd", "2d", 0.5, 0, 0.5], ["Pd", "4i", 0, 0, 0.331], ["Pd", "4j", 0.5, 0, 0.1608], ["Au", "4h", 0, 0.2455, 0.5], ["Au", "8l", 0, 0.252, 0.167]], "relaxed_in": "r²SCAN", "starting_structure": "a calculated one from the Alexandria database"}, "ground_state": {"method": "r²SCAN", "program": "dft", "energy_above_hull_meV_per_atom": 2, "magnetic_order": "none"}, "notes_on_the_results": {"notes": ["The free electrons' plasma energy is 5.53 eV (5.9 along a, 5.1 along b and 5.6 along c). The plasmon is given for light polarised along a, where the crystal conducts best. That polarisation's ε₁ first rises through zero at 6.62 eV, but with an ε₂ of 3.7 that is too damped to count as a plasmon. With such a loss a zero counts only if its width is under a fifth of its energy, and this one's width is more than that energy. That polarisation has no plasmon up to 24 eV.", "For light polarised along a, the ε₂ of the transitions between bands is already over 1 at 0.3 eV, the lowest energy that is looked at, so no onset is given.", "At 633 nm, depending on the polarisation, it reflects 62% along a, 61% along b and 58% along c, a contrast of 3 points by the unrounded values.", "The absorption of a small sphere of it in water has no strong, clear peak between 0.5 and 5 eV, but rises to 84 μm² per μm³ by 5 eV. The sphere's plasmon needs ε₁ near −3.5 and a small ε₂.", "From 5.60 eV to 6.91 eV, ε₁ is negative for one polarisation and positive for another, and that is the widest of several such stretches. But to count as hyperbolic it has to be larger in size than ε₂ in both, and no such range is 0.05 eV wide. Within that stretch it comes nearest at 6.63 eV, where ε is 0.00 + 3.7i along a, 0.24 + 3.9i along b and −0.23 + 3.7i along c."]}, "run_times": {"this_property": ["r²SCAN single point with independent-particle optics (12 atoms, 324 k-points, 162-point k-mesh for the optics, 193 bands, k·p interpolation between the k-points): 4.8 min on 4 vCPUs (Intel Xeon)."]}}